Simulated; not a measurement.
{"formula": "TaFe3B2", "space_group": "P6/mmm", "property": "altermagnetism and spin splitting", "method": {"name": "r²SCAN", "program": "dft", "known_error": "Its classing of a given order agreed with a second analysis for all 137 antiferromagnets in our tests, so it is as sure as the calculated order and structure."}, "notes": ["The values leave out spin–orbit coupling.", "The remaining notes are on the crystal's structure and ground state.", "r²SCAN puts the magnetic metals Cr, Fe and Co too low in energy beside many of their compounds, so one that has been made can seem unstable, most of all where that element is among its competing phases.", "r²SCAN can give a metal moments that are too large, or that the real one lacks, and can choose the wrong order."], "caution": "The crystal's structure or ground state is in some doubt; see the notes after the results.", "structure": {"cell": {"a": 4.696, "c": 3.209}, "sites": [["Ta", "1a", 0, 0, 0], ["Fe", "3g", 0.5, 0, 0.5], ["B", "2c", "1/3", "2/3", 0]], "relaxed_in": "r²SCAN", "starting_structure": "a calculated one from the Alexandria database"}, "values": {"is_altermagnet": false, "largest_spin_moment_within_a_sphere_μB": 1.86}, "ground_state": {"method": "r²SCAN", "program": "dft", "energy_above_hull_meV_per_atom": 248, "magnetic_order": "antiferromagnetic", "kind_of_order_is_decided_in_this_method": false}, "notes_on_the_results": {"notes": ["In the calculated order, spins are parallel out to 2.35 Å, and opposed in all of the Fe–Fe pairs at 3.21 Å and in all at 3.98 Å. The real crystal's pattern can be another.", "It isn't an altermagnet, since a translation takes one spin's atoms to the other's, which makes the two spins' bands the same at every k-point. None of the orders that were searched is one.", "The remaining notes are on the crystal's structure and ground state.", "The crystal's relaxation moved far from the starting structure.", "The magnetic order is undecided, since the lowest states are too close to rank with confidence."]}}